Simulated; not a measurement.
{"formula": "K2Ce2PuSe6", "space_group": "C2/m", "property": "a calculation that gave no result", "of": {"calculation": "a calculation of field gradients", "settings": {"element": "K", "spin_orbit": false}}, "method": {"name": "a calculation of field gradients, for the crystal as relaxed in r²SCAN+rVV10", "program": "dft"}, "notes": ["The remaining notes are on the crystal's structure and ground state.", "r²SCAN leaves the 4f electron of trivalent Ce at the Fermi level, which can make an insulator a metal. A partly filled 4f shell has several states in r²SCAN, and a calculation can end in one that is up to 0.1 eV per atom above the lowest.", "A partly filled 5f shell has several states in r²SCAN, and a calculation can end in one that is up to 0.1 eV per atom above the lowest, with another gap and another ranking of the magnetic orders.", "r²SCAN+rVV10 can give a metal moments that are too large, or that the real one lacks, and can choose the wrong order."], "caution": "The crystal's structure or ground state is in some doubt; see the notes after the results.", "structure": {"cell": {"a": 7.397, "b": 12.827, "c": 7.981, "beta": 108.07}, "sites": [["K", "4g", 0, 0.1675, 0], ["Ce", "4h", 0, 0.334, 0.5], ["Pu", "2c", 0, 0, 0.5], ["Se", "4i", 0.2591, 0, 0.2941], ["Se", "8j", 0.2327, 0.1661, 0.7055]], "relaxed_in": "r²SCAN+rVV10", "starting_structure": "a calculated one from the Alexandria database"}, "ground_state": {"method": "r²SCAN+rVV10", "program": "dft", "energy_above_hull_meV_per_atom": 38, "magnetic_order": "antiferromagnetic", "kind_of_order_is_decided_in_this_method": false}, "notes_on_the_results": {"notes": ["It was stopped before it finished.", "The remaining notes are on the crystal's structure and ground state.", "The ground state's moments on plutonium are the spins alone, without the orbital moments that spin–orbit coupling brings. The real moments on plutonium, and their order, may be quite different, or they may vanish.", "The magnetic order is undecided, since the lowest states are too close to rank with confidence.", "In its magnetic order, a distortion strains the crystal by up to 0.4% and shifts atoms by up to 0.01 Å, which is averaged out in the structure that is given.", "The ground state's Fermi level lies less than 0.1 eV below a gap of about 0.5 eV, with 2 holes between them for every 22 atoms. r²SCAN puts the filled 5f levels of plutonium too high and the empty ones too low, which can close a gap."]}, "run_times": {"this_calculation": ["r²SCAN+rVV10 single point with electric field gradients, with its SCF unconverged, 4 runs (22 atoms, spin-polarised): from 30 min (140 k-points) to 3.7 h (294 k-points) on 16 vCPUs, summing to 6.0 h.", "r²SCAN+rVV10 single point with electric field gradients (22 atoms, 140 k-points, spin-polarised): 66 min on 32 vCPUs (Intel Xeon).", "r²SCAN+rVV10 single point with electric field gradients, out of memory (22 atoms, 294 k-points, spin-polarised): 4 s on 32 vCPUs (Intel Xeon).", "Together these used 131 vCPU-hours."]}}